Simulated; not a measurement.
{"formula": "TiVB3", "space_group": "Cmcm", "property": "orbital make-up of the electronic states", "method": {"name": "r²SCAN, with Löwdin's projections of the states", "program": "our DFT code", "known_error": "In our tests on 61 crystals, our DFT code and VASP agreed within 0.05 eV on a centre and 1 point on a share nine times in ten, but another choice of orbitals often changes a share by 10 to 60% of itself, and typically moves a centre by 0.1 eV, or by 0.3 for an early metal's d and 0.7 for a metal's p."}, "notes": ["Our DFT code projects the states on free atoms' orbitals, made orthogonal by Löwdin's method, and our own script averages over energy, so counts and shares are approximate.", "A shell's centre is the mean energy of the middle 80% of its filled states, over all its element's atoms, and its marks are the means around their 10% and 90% points. Its count includes its share of the bonds, so a formally empty shell has one too.", "Energies are from the Fermi level, and states are counted down to −17 eV. A shell may have gaps between its marks, so its centre is a mean and needn't be a level. Weight in a distant band can pull a mark far out, and the centre too.", "Densities of states are of both spins, and are converged to about 5%, except beside narrow peaks and in dips. Those at the Fermi level are averaged over about 0.1 eV, so beside a steep edge they take in its tail.", "The rest of the states lies in shells that aren't named, such as most elements' outer s, or in no orbital, as between the atoms. Most metals' empty p shells aren't projected on, so their neighbours' counts and shares take in part of that weight."], "values": {"filled_shells": {"Ti 3d": {"electrons_per_atom": 2.9, "centre_eV": -3.29, "lower_mark_eV": -8.4, "upper_mark_eV": -0.9}, "V 3d": {"electrons_per_atom": 3.9, "centre_eV": -2.49, "lower_mark_eV": -5.7, "upper_mark_eV": -0.7}, "B 2p": {"electrons_per_atom": 2.6, "centre_eV": -4.98, "lower_mark_eV": -9.7, "upper_mark_eV": -2.4}}, "states_at_the_fermi_level_per_eV_per_atom": 0.15, "mean_states_per_eV_per_atom_in_ranges_from_the_fermi_level": {"−1.5 to 0 eV": 0.25, "−0.3 to 0 eV": 0.14, "0 to 0.3 eV": 0.24, "0 to 1.5 eV": 0.4}, "shares_at_the_fermi_level_percent": {"V 3d": 56, "Ti 3d": 29, "B 2p": 12, "the rest": 2}, "states_at_the_fermi_level_per_eV_per_atom_of_its_element": {"Ti 3d": 0.22, "V 3d": 0.43, "B 2p": 0.031}}, "structure": {"cell": {"a": 3.13, "b": 18.498, "c": 3.001}, "sites": [["Ti", "4c", 0, 0.0714, 0.25], ["V", "4c", 0, 0.7941, 0.25], ["B", "4c", 0, 0.3812, 0.25], ["B", "4c", 0, 0.4761, 0.25], ["B", "4c", 0, 0.6696, 0.25]], "relaxed_in": "r²SCAN", "starting_structure": "a calculated one from the Alexandria database"}, "ground_state": {"method": "r²SCAN", "program": "our DFT code", "energy_above_hull_meV_per_atom": 21, "magnetic_order": "none"}, "notes_on_the_results": {"notes": ["Within 1.5 eV of the Fermi level the density of states, per eV and atom and averaged over about 0.1 eV, is highest (0.73) at the upper end of that range. Within 1.5 eV of the Fermi level it is lowest (0.13) at −0.10 eV."]}, "run_times": {"this_property": ["Our DFT code, r²SCAN single point with density of states (10 atoms, 12×12×12 k-mesh, 9,702-point k-mesh for the density of states): 32 s on 16 vCPUs (AMD EPYC)."]}}